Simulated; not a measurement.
{"formula": "MnCrSnO6", "space_group": "P4_2nm", "property": "relaxed structure and formation energy", "method": {"name": "r²SCAN+U (U = 1.7 eV on Mn and 1 eV on Cr)", "program": "dft", "known_error": "On oxides and halides with a U in our tests, it missed measured formation enthalpies by 0.03 eV per atom and volumes by 1% on average. Its competing phases and elements may have used one too. Put on one zero, their energies agreed within 0.13 meV per atom in nine of ten, but about one magnetic run in fifty ended in another state."}, "notes": ["A learned potential took the relaxation's first steps, and DFT finished it. No distortion of lower symmetry was looked for, except any that an order of spins or orbitals brings, so the crystal may be unstable against one.", "The values with spin–orbit coupling rest on a further run, with no atom moved and the spins started along c. All the others leave it out.", "The hull is built from a list of measured and predicted phases of these elements, in the same method. Most of those were relaxed by a learned potential and then loosely by DFT, which in a few left the potential's cell as it was.", "The energies of the metals with a U, and of O₂, F₂ and Cl₂, each have a shift that is fitted to measured formation enthalpies.", "A label such as O1 counts that element's sites, in the structure's order.", "The formation energy is relative to Mn's fitted energy, Cr's fitted energy, grey Sn and O₂'s fitted energy.", "Our list of phases has no other structure of this formula, so none was compared.", "Its gap is called direct or indirect in the zone of the magnetic cell, which is twice as large as the crystal's primitive cell and folds its bands.", "In our tests on oxides, the gap in r²SCAN with a U missed measured ones by 0.5 eV on average, and was about as often too wide as too narrow.", "r²SCAN+U can choose the wrong magnetic order, or give one to a crystal that really has none."], "caution": "Some of these results are doubtful; see the notes after them.", "values": {"formation_energy_eV_per_atom": -1.898, "energy_above_hull_meV_per_atom": 67, "band_gap_eV": 0.89, "gap_is_direct": false, "least_direct_gap_eV": 0.97, "density_g_per_cm3": 5.79, "volume_Å3_per_atom": 10.25, "magnetic_order": "antiferromagnetic", "kind_of_order_is_decided_in_this_method": true, "net_moment_μB_per_formula_unit": 0.0, "formation_energy_with_spin_orbit_eV_per_atom": -1.895, "band_gap_with_spin_orbit_eV": 0.89, "dimensions_of_bonding": 3, "is_polar": true, "nearest_neighbours_Å": {"Mn–O": 1.89, "Cr–O": 1.9, "Sn–O": 2.03}, "neighbours": {"Mn": "6 O (2 at 1.89, 2 at 1.90 and 2 at 1.94 Å) [MnO₆ octahedron, angles 77 to 100°]", "Cr": "6 O (2 at 1.90, 2 at 1.92 and 2 at 1.93 Å) [CrO₆ octahedron, angles 75 to 100°]", "Sn": "6 O (2 at 2.03, 2 at 2.04 and 2 at 2.05 Å) [SnO₆ octahedron, angles 79 to 101°]", "O1": "1 Mn at 1.89 Å, 1 Cr at 1.92 Å and 1 Sn at 2.03 Å", "O2": "1 Mn at 1.90 Å, 1 Cr at 1.93 Å and 1 Sn at 2.04 Å", "O3": "1 Cr at 1.90 Å, 1 Mn at 1.94 Å and 1 Sn at 2.05 Å"}, "shortest_distances_of_other_pairs_Å": {"Cr–Sn": 2.99, "Mn–Cr": 3.0, "Mn–Sn": 3.03}, "lowest_mixture_of_other_formulas": [{"formula": "MnSnO4", "space_group": "Pbcn", "share_of_atoms": 0.667, "formation_energy_eV_per_atom": -1.909, "structure_is_from": "our own calculations"}, {"formula": "CrO2", "space_group": "P4_2/mnm", "share_of_atoms": 0.333, "formation_energy_eV_per_atom": -2.077, "structure_is_from": "the Materials Project"}], "energy_above_that_mixture_meV_per_atom": 67}, "structure": {"cell": {"a": 4.521, "c": 9.03}, "sites": [["Mn", "2a", 0, 0, 0], ["Cr", "2a", 0, 0, 0.3326], ["Sn", "2a", 0, 0, 0.6639], ["O", "4c", 0.1832, 0.1832, 0.1637], ["O", "4c", 0.2037, 0.2037, 0.49], ["O", "4c", 0.2033, 0.2033, 0.8399]], "relaxed_in": "r²SCAN+U (U = 1.7 eV on Mn and 1 eV on Cr)", "before_relaxation": {"source": "a calculated one from the Alexandria database", "space_group": "P4_2nm", "cell": {"a": 4.595, "c": 9.199}, "sites": [["Mn", "2a", 0, 0, 0], ["Cr", "2a", 0, 0, 0.3323], ["Sn", "2a", 0, 0, 0.6643], ["O", "4c", 0.1832, 0.1832, 0.1644], ["O", "4c", 0.2019, 0.2019, 0.4912], ["O", "4c", 0.2018, 0.2018, 0.8395]]}}, "notes_on_the_results": {"notes": ["Through its 6 O, Mn shares edges with 1 Cr and 1 Sn, and corners with 4 Cr and 4 Sn. Through its 6 O, Cr shares edges with 1 Mn and 1 Sn, and corners with 4 Mn and 4 Sn. Through its 6 O, Sn shares edges with 1 Mn and 1 Cr, and corners with 4 Mn and 4 Cr.", "Occupations of the d shells' natural orbitals, out of 1 for each spin, with U = 1 eV on Cr and 1.7 eV on Mn: Mn, majority 0.99 × 3, 0.49, 0.48 and minority 0.31 × 2, 0.15, 0.13, 0.08; Cr, majority 0.97, 0.96, 0.40, 0.39, 0.37 and minority 0.31 × 2, 0.20, 0.15, 0.09.", "The electrons with a U may settle in several states, and this is the lowest that a search found in this cell."]}, "run_times": {"relaxation_and_ground_state": ["The learned potential PET-OMat, first guess at the structure, which DFT may not use (18 atoms): 11 s on 4 vCPUs (AMD EPYC).", "r²SCAN+U single point, 16 runs: from 6 s (18 atoms, 64 k-points, light settings) to 51 s (18 atoms, 192 k-points, spin-polarised) on 4 vCPUs (AMD EPYC), summing to 6.3 min.", "r²SCAN+U single point, 8 runs (spin-polarised): from 15 s (36 atoms, 32 k-points, light settings) to 61 s (36 atoms, 128 k-points) on 16 vCPUs, summing to 3.5 min.", "r²SCAN+U search for the lowest filling of the orbitals, 2 runs (spin-polarised, light settings): 33 s (36 atoms, 9 k-points) and 73 s (18 atoms, 18 k-points) on 4 vCPUs (AMD EPYC).", "r²SCAN+U relaxation, 4 runs (spin-polarised): from 19 s (18 atoms, 100 k-points, 5 steps) to 96 s (36 atoms, 60 k-points, 9 steps) on 16 vCPUs (AMD EPYC), summing to 2.8 min.", "r²SCAN+U single point with band energies, 3 runs (36 atoms, spin-polarised): from 17 s (32 k-points, bands at 12 k-points) to 49 s (128 k-points, bands at 38 k-points) on 16 vCPUs (AMD EPYC), summing to 97 s.", "r²SCAN+U+SOC single point with band energies (36 atoms, 32 k-points, bands at 12 k-points): 4.0 min on 16 vCPUs (AMD EPYC).", "Together these used 3.7 vCPU-hours."]}}